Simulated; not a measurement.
{"formula": "Co(SO4)2", "space_group": "C2/m", "property": "orbital make-up of the electronic states", "method": {"name": "r²SCAN+U+rVV10 (U = 2.3 eV on Co), with Löwdin's projections of the states", "program": "our DFT code", "known_error": "In our tests on eleven compounds of Cr to Ni, VASP's U, which acts on other orbitals than our DFT code's, gave the d states 1 to 9 points more of the valence edge, in one made the lowest empty state another band's, and moved the d states' centre up by up to 0.4 eV and the anion's p down by up to 0.6 in the five where those were compared, while another choice of orbitals often changes a share by 10 to 60% of itself."}, "notes": ["Our DFT code projects the states on free atoms' orbitals, made orthogonal by Löwdin's method, and our own script averages over energy, so counts and shares are approximate.", "A shell's centre is the mean energy of the middle 80% of its filled states, over all its element's atoms, and its marks are the means around their 10% and 90% points. Its count includes its share of the bonds, so a formally empty shell has one too.", "What a shell has below the lowest energy that is counted, as in the 2s bands of N, O and F, is left out, so its count can be short.", "Energies are from the valence-band top, and states are counted down to −12 eV. A shell may have gaps between its marks, so its centre is a mean and needn't be a level. Weight in a distant band can pull a mark far out, and the centre too.", "The U lowers the filled states of the shell that it acts on and raises the empty ones, so these figures depend on its size.", "The shares of the highest filled and the lowest empty state are means over any states that are degenerate with them. Those within 0.3 eV can differ, since a flatter band nearby can outweigh that state.", "The rest of the states lies in shells that aren't named, such as most elements' outer s, or in no orbital, as between the atoms. Most metals' empty p shells aren't projected on, so their neighbours' counts and shares take in part of that weight.", "The remaining notes are on the crystal's structure and ground state.", "In our tests on oxides, the gap in r²SCAN with a U missed measured ones by 0.5 eV on average, and was about as often too wide as too narrow.", "r²SCAN+U+rVV10 can choose the wrong magnetic order, or give one to a crystal that really has none."], "caution": "The crystal's structure or ground state is in some doubt; see the notes after the results.", "structure": {"cell": {"a": 9.057, "b": 6.749, "c": 4.431, "beta": 99.01}, "sites": [["Co", "2a", 0, 0, 0], ["S", "4i", 0.195, 0, 0.6532], ["O", "4i", 0.1683, 0, 0.3095], ["O", "4i", 0.3521, 0, 0.7473], ["O", "8j", 0.1101, 0.1693, 0.7747]], "relaxed_in": "r²SCAN+U+rVV10 (U = 2.3 eV on Co)", "starting_structure": "a calculated one from the Alexandria database"}, "values": {"filled_shells": {"Co 3d": {"electrons_per_atom": 7.0, "centre_eV": -3.43, "lower_mark_eV": -6.3, "upper_mark_eV": -1.2}, "S 3p": {"electrons_per_atom": 1.2, "centre_eV": -6.0, "lower_mark_eV": -7.3, "upper_mark_eV": -2.6}, "O 2p": {"electrons_per_atom": 4.7, "centre_eV": -2.97, "lower_mark_eV": -7.1, "upper_mark_eV": -0.4}}, "shares_within_0.3_eV_of_the_valence_band_top_percent": {"O 2p": 94, "Co 3d": 4, "the rest": 1}, "shares_within_0.3_eV_of_the_conduction_band_bottom_percent": {"O 2p": 54, "Co 3d": 41, "S 3p": 1, "the rest": 4}, "shares_of_the_highest_filled_state_percent": {"O 2p": 91, "Co 3d": 8, "the rest": 1}, "shares_of_the_lowest_empty_state_percent": {"O 2p": 53, "Co 3d": 41, "S 3p": 1, "the rest": 5}}, "ground_state": {"method": "r²SCAN+U+rVV10", "program": "our DFT code", "energy_above_hull_meV_per_atom": 150, "magnetic_order": "antiferromagnetic"}, "notes_on_the_results": {"notes": ["The remaining notes are on the crystal's structure and ground state.", "The crystal's relaxation moved far from the starting structure.", "The electrons with a U may settle in several states, and this is the lowest that a search found in this cell."]}, "run_times": {"this_property": ["Our DFT code, r²SCAN+U+rVV10 single point with density of states (22 atoms, 75 k-points, 847-point k-mesh for the density of states, spin-polarised): 88 s on 16 vCPUs (AMD EPYC)."]}}